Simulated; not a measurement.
{"material": "amorphous SiO₂/largely crystalline HfO₂ with an oxide layer of 75% Ag and 25% C", "family": "dipole layers between amorphous silica and largely crystalline hafnia", "design": {"dopant": "C", "codopant": "Ag", "share": 75}, "added_cations_1e14_per_cm2": {"Ag": 5.44, "C": 1.81}, "method": "Learned potentials made this structure. NEP89 quenched the two films, and PET-MAD relaxed them, and then, with every mass set to 25 u, melted the middle of the stack at 5000 K, held it at 3200 K for 4.5 ps, cooled it to 1400 K in 9 ps and then to 100 K, and relaxed it. r²SCAN at 500 eV (PAW, Γ point, dipole correction) then relaxed it for up to 12 steps, towards 0.12 eV/Å. Atoms tagged 0 stayed where the potentials put them, and those tagged 2 moved as one body. The undoped stacks' and crystalline oxides' values were calculated beforehand in the DFT code, with the same PAW files. A threshold shift is the vacuum step of a blank, which is the same stack with a layer of HfO₂, less this stack's. In trials with C alone, no chain of bonds joined the silica to the hafnia in 12 of 16 cells. The shift of such a cell is that of two separate faces with the oxide between them, and not of a bonded gate stack. About half of the carbon was free CO₂.", "check_against_measurements": "This method missed its check: for six elements, differences between mean shifts were 0.32 V off, where 0.25 was allowed and predicting no change gives 0.44. That supports a large change's direction, and not its size. The other quantities are unchecked. No measured shift was compared for Ag. No measured shift was compared for C.", "limits": "There is no silicon channel, gate metal or fixed charge, and the layer was put at the interface by hand. The potentials have no explicit long-range electrostatics. PET-MAD's energies favour large dipoles more than r²SCAN's do, so it probably exaggerates differences between layers. The slab's free faces can set its gap. The melt's height is fixed by an assumed volume for each oxide, which the added thickness mostly repeats.", "note": "This is one small glass. Its step scatters from glass to glass by 0.6 to 1.2 V, depending on the layer, so only the mean of many is a prediction. A state's shares are as the DFT code divides it among the atoms, and another division would give other shares.", "zero_of_the_shifts": "The blank only adds HfO₂ to HfO₂, which should shift nothing, yet its vacuum step lies 0.26 ± 0.05 V from that of the stack with no layer, for an unknown cause. So the zero of these shifts is unsure by about that much, and those from the blank were mostly more negative than the measured ones.", "threshold_shift_of_all_cells_V": {"mean": -0.906, "standard_error": 0.093, "cells": 125, "mean_from_the_stack_with_no_layer": -0.631}, "r2SCAN": {"vacuum_step_hafnia_less_silica_eV": -0.172, "slab_gap_eV": 2.463, "highest_filled_state_shares": {"Si": 0.0, "O": 0.39, "Hf": 0.02, "Ag": 0.58, "C": 0.0}, "lowest_empty_state_shares": {"Si": 0.02, "O": 0.42, "Hf": 0.05, "Ag": 0.5, "C": 0.01}, "threshold_shift_V": -0.988, "largest_force_left_eV_per_angstrom": 0.388, "dopants": {"Ag": {"effective_coordination_number": 2.77, "oxygen_bond_angstrom": 2.238, "share_of_its_oxygens_on_Si": 0.15, "share_of_its_oxygens_on_Hf": 0.85}, "C": {"effective_coordination_number": 2.48, "oxygen_bond_angstrom": 1.224, "share_of_its_oxygens_on_Si": 0.0, "share_of_its_oxygens_on_Hf": 0.2}}, "Si_O_Si_bridges": 47, "oxygens_on_one_Si": 2, "O_O_bonds": 0}, "structure_from_the_learned_potentials": {"cell_angstrom": [10.5, 10.5, 29.0], "elements": "Si Si O O Si O Si O Si Si O O O O O O Si O O Si O O Si O O O O O Si O O O O Si O O Si Si O O Si O Si Si O O Si Si O O O O O O Si O O O O O O O Si O O Si O Si Si O O Si O O O O O O Hf O Hf O O O Hf O O O O O O O Hf O O Hf O O O Hf O Hf Hf Hf Hf O Hf O Hf Hf O Hf O O O O O Hf O O Hf Hf O O Hf Hf O O O O O O O O O Hf Hf O O O Hf O Hf Hf O Ag C Ag O Ag Ag Ag O O Ag O O C O", "tags": "010100001110000111011110010011111110011000011100010101100011100111101110222111122111211111221222111121221221211221212112212121111211122211211112111111111111111", "positions_angstrom": [[4.026, 0.804, 6.022], [8.136, 3.905, 11.624], [7.85, 9.579, 5.176], [7.641, 6.73, 9.797], [6.425, 9.243, 5.934], [7.815, 1.216, 8.39], [9.622, 6.257, 5.852], [5.628, 2.714, 8.67], [4.734, 7.961, 10.773], [2.803, 2.454, 10.659], [1.376, 5.494, 11.533], [0.784, 2.546, 5.331], [5.471, 4.987, 5.383], [0.204, 5.222, 5.151], [9.85, 6.064, 7.47], [5.29, 7.77, 9.243], [6.943, 2.141, 9.46], [1.849, 9.871, 9.368], [6.724, 6.075, 7.444], [6.297, 6.505, 8.925], [10.441, 4.4, 9.619], [3.689, 3.723, 10.198], [0.511, 4.188, 11.137], [9.876, 7.841, 5.504], [8.093, 5.905, 5.342], [4.46, 9.455, 11.349], [2.8, 4.302, 5.271], [1.184, 4.244, 7.344], [7.458, 6.886, 11.405], [6.421, 1.33, 10.781], [1.625, 6.246, 8.987], [2.274, 1.9, 9.238], [7.499, 2.817, 12.632], [4.704, 4.015, 8.969], [5.557, 5.227, 9.576], [3.598, 0.368, 7.556], [8.024, 10.09, 8.3], [1.87, 6.67, 10.539], [5.935, 7.387, 11.73], [4.524, 2.376, 5.866], [1.084, 0.961, 5.635], [5.212, 10.276, 5.55], [9.383, 9.387, 5.746], [8.695, 9.545, 11.253], [9.702, 3.936, 12.016], [3.616, 1.423, 11.59], [1.238, 4.073, 5.732], [2.177, 0.593, 8.344], [4.113, 4.438, 7.523], [3.776, 10.384, 13.876], [6.049, 7.687, 5.535], [3.385, 7.079, 10.895], [2.629, 0.649, 5.154], [7.997, 9.512, 9.795], [6.969, 1.305, 12.335], [6.734, 9.429, 7.536], [9.28, 9.691, 7.351], [1.032, 0.646, 7.222], [7.822, 3.384, 10.1], [1.47, 2.929, 11.423], [0.891, 7.908, 10.819], [10.432, 10.447, 5.053], [4.257, 4.004, 5.966], [8.07, 0.106, 12.292], [7.621, 5.397, 12.025], [1.127, 9.49, 10.767], [10.17, 10.12, 10.967], [0.467, 5.274, 8.364], [3.509, 10.447, 12.279], [8.512, 8.039, 11.872], [1.986, 9.946, 12.045], [6.55, 6.152, 5.849], [5.489, 9.853, 23.135], [7.955, 8.434, 21.792], [2.94, 9.976, 23.248], [9.482, 3.354, 18.473], [6.471, 0.962, 17.297], [0.172, 1.267, 21.207], [0.313, 4.758, 19.046], [10.462, 10.004, 23.291], [9.791, 1.43, 22.938], [1.477, 6.728, 19.452], [0.162, 8.249, 21.201], [3.798, 8.476, 17.514], [9.558, 4.767, 22.805], [9.381, 10.17, 19.388], [9.238, 3.714, 15.619], [6.738, 2.781, 19.14], [6.793, 7.095, 14.45], [0.245, 4.901, 21.157], [3.051, 6.634, 23.176], [7.979, 4.582, 21.621], [5.19, 1.356, 18.913], [0.554, 3.093, 23.085], [8.424, 6.459, 23.266], [6.711, 10.038, 21.565], [6.048, 0.944, 13.587], [1.295, 8.453, 17.41], [5.441, 4.94, 21.144], [0.042, 8.349, 19.061], [5.519, 1.378, 21.329], [2.602, 6.727, 17.515], [4.194, 8.316, 22.686], [1.884, 3.089, 21.559], [5.18, 8.26, 18.982], [2.707, 8.343, 21.272], [1.596, 10.04, 21.642], [9.484, 6.376, 19.004], [4.246, 1.13, 22.939], [2.641, 10.124, 17.916], [6.411, 2.962, 15.758], [9.616, 8.109, 22.843], [0.364, 6.519, 23.147], [2.95, 6.667, 15.577], [2.784, 4.881, 21.332], [8.418, 6.526, 15.839], [5.772, 1.82, 23.947], [5.524, 4.642, 19.144], [8.422, 8.55, 14.84], [8.642, 3.039, 23.647], [6.92, 6.408, 21.749], [7.872, 6.702, 17.88], [8.03, 0.949, 22.217], [6.998, 4.865, 17.671], [4.314, 5.017, 22.84], [5.026, 1.562, 15.312], [3.759, 2.797, 14.722], [1.402, 9.97, 19.569], [9.099, 8.426, 17.627], [3.47, 3.094, 23.01], [1.287, 3.001, 19.592], [6.746, 6.662, 19.638], [8.977, 1.182, 17.37], [5.542, 6.846, 23.123], [2.724, 1.225, 21.418], [1.677, 6.544, 21.578], [7.68, 2.804, 17.365], [5.382, 8.331, 21.043], [6.002, 4.372, 23.627], [4.241, 3.155, 18.879], [7.919, 10.047, 17.972], [1.456, 5.03, 17.452], [10.466, 1.446, 18.894], [6.831, 2.887, 22.707], [4.328, 6.252, 18.596], [6.072, 9.136, 13.84], [7.897, 7.414, 15.033], [10.486, 8.841, 15.618], [6.624, 10.117, 19.533], [3.413, 4.77, 14.985], [2.561, 3.057, 17.04], [6.306, 4.952, 14.884], [4.106, 10.161, 19.342], [6.612, 8.338, 17.578], [3.353, 8.488, 14.699], [1.234, 1.044, 17.478], [3.971, 0.976, 17.072], [10.003, 4.426, 15.093], [0.262, 5.109, 14.568]]}, "structure_after_r2SCAN": {"cell_angstrom": [10.5, 10.5, 29.0], "elements": "Si Si O O Si O Si O Si Si O O O O O O Si O O Si O O Si O O O O O Si O O O O Si O O Si Si O O Si O Si Si O O Si Si O O O O O O Si O O O O O O O Si O O Si O Si Si O O Si O O O O O O Hf O Hf O O O Hf O O O O O O O Hf O O Hf O O O Hf O Hf Hf Hf Hf O Hf O Hf Hf O Hf O O O O O Hf O O Hf Hf O O Hf Hf O O O O O O O O O Hf Hf O O O Hf O Hf Hf O Ag C Ag O Ag Ag Ag O O Ag O O C O", "tags": "010100001110000111011110010011111110011000011100010101100011100111101110222111122111211111221222111121221221211221212112212121111211122211211112111111111111111", "positions_angstrom": [[4.026, 0.804, 6.022], [8.111, 3.879, 11.606], [7.85, 9.579, 5.176], [7.649, 6.714, 9.764], [6.425, 9.243, 5.934], [7.815, 1.216, 8.39], [9.622, 6.257, 5.852], [5.628, 2.714, 8.67], [4.737, 7.934, 10.757], [2.805, 2.457, 10.646], [1.344, 5.477, 11.539], [0.784, 2.546, 5.331], [5.471, 4.987, 5.383], [0.204, 5.222, 5.151], [9.85, 6.064, 7.47], [5.276, 7.755, 9.219], [6.938, 2.129, 9.451], [1.88, 9.841, 9.332], [6.724, 6.075, 7.444], [6.294, 6.497, 8.921], [10.437, 4.395, 9.611], [3.671, 3.733, 10.175], [0.492, 4.162, 11.131], [9.876, 7.841, 5.504], [8.093, 5.905, 5.342], [4.433, 9.428, 11.302], [2.8, 4.302, 5.271], [1.184, 4.244, 7.344], [7.479, 6.878, 11.372], [6.43, 1.282, 10.746], [1.621, 6.24, 8.998], [2.255, 1.9, 9.233], [7.444, 2.794, 12.598], [4.708, 4.014, 8.966], [5.559, 5.221, 9.577], [3.598, 0.368, 7.556], [8.024, 10.09, 8.3], [1.881, 6.644, 10.556], [5.956, 7.38, 11.693], [4.524, 2.376, 5.866], [1.084, 0.961, 5.635], [5.212, 10.276, 5.55], [9.383, 9.387, 5.746], [8.717, 9.535, 11.21], [9.678, 3.856, 11.982], [3.658, 1.424, 11.531], [1.238, 4.073, 5.732], [2.177, 0.593, 8.344], [4.113, 4.438, 7.523], [3.776, 10.394, 13.812], [6.049, 7.687, 5.535], [3.408, 7.017, 10.9], [2.629, 0.649, 5.154], [7.968, 9.502, 9.78], [6.984, 1.26, 12.295], [6.734, 9.429, 7.536], [9.28, 9.691, 7.351], [1.032, 0.646, 7.222], [7.804, 3.376, 10.079], [1.472, 2.918, 11.413], [0.941, 7.905, 10.85], [10.432, 10.447, 5.053], [4.257, 4.004, 5.966], [8.143, 0.116, 12.254], [7.648, 5.39, 11.992], [1.146, 9.486, 10.732], [10.179, 10.099, 10.854], [0.467, 5.274, 8.364], [3.516, 10.451, 12.22], [8.549, 8.024, 11.79], [1.976, 10.011, 11.995], [6.55, 6.152, 5.849], [5.199, 9.776, 22.818], [7.665, 8.356, 21.476], [2.65, 9.899, 22.932], [9.219, 3.3, 18.153], [6.202, 0.888, 16.977], [-0.129, 1.202, 20.887], [0.05, 4.67, 18.732], [10.173, 9.927, 22.975], [9.501, 1.353, 22.622], [1.228, 6.613, 19.138], [-0.128, 8.153, 20.878], [3.567, 8.379, 17.183], [9.268, 4.69, 22.489], [9.101, 10.045, 19.081], [9.126, 3.314, 15.285], [6.466, 2.687, 18.866], [6.842, 7.084, 14.37], [-0.044, 4.818, 20.838], [2.761, 6.557, 22.859], [7.689, 4.505, 21.305], [4.913, 1.266, 18.628], [0.265, 3.016, 22.768], [8.134, 6.382, 22.95], [6.421, 9.961, 21.249], [6.046, 0.807, 13.499], [1.074, 8.348, 17.18], [5.158, 4.86, 20.832], [-0.244, 8.261, 18.711], [5.229, 1.3, 21.013], [2.33, 6.636, 17.294], [3.904, 8.239, 22.37], [1.594, 3.012, 21.243], [4.939, 8.182, 18.663], [2.417, 8.266, 20.956], [1.306, 9.962, 21.325], [9.229, 6.306, 18.697], [3.956, 1.053, 22.623], [2.362, 10.024, 17.618], [6.244, 2.918, 15.483], [9.326, 8.032, 22.527], [0.074, 6.442, 22.831], [2.466, 6.661, 15.241], [2.495, 4.804, 21.015], [8.399, 6.123, 15.624], [5.482, 1.743, 23.63], [5.256, 4.541, 18.845], [8.904, 7.959, 14.422], [8.352, 2.962, 23.331], [6.63, 6.331, 21.432], [7.624, 6.606, 17.571], [7.74, 0.872, 21.901], [6.72, 4.781, 17.39], [4.024, 4.94, 22.524], [4.831, 1.485, 15.12], [3.655, 2.8, 14.468], [1.101, 9.936, 19.258], [8.832, 8.335, 17.262], [3.18, 3.017, 22.693], [1.012, 2.921, 19.276], [6.492, 6.596, 19.324], [8.72, 1.098, 17.119], [5.253, 6.769, 22.806], [2.434, 1.148, 21.101], [1.388, 6.466, 21.261], [7.44, 2.725, 17.106], [5.096, 8.247, 20.728], [5.712, 4.295, 23.31], [3.971, 3.062, 18.596], [7.675, 9.952, 17.663], [1.201, 4.95, 17.129], [10.226, 1.343, 18.592], [6.542, 2.81, 22.391], [4.064, 6.162, 18.305], [6.199, 9.099, 13.886], [8.084, 7.081, 14.787], [10.955, 7.467, 14.796], [6.343, 10.021, 19.207], [3.152, 4.766, 14.682], [2.279, 2.972, 16.683], [6.022, 4.966, 14.72], [3.824, 10.066, 19.038], [6.358, 8.236, 17.248], [3.297, 8.465, 14.544], [0.995, 0.976, 17.178], [3.711, 0.898, 16.796], [9.94, 4.016, 14.84], [0.252, 4.686, 14.362]]}, "run_times": ["melt and quench of 2 cells with the learned potential PET-MAD, 64 runs (159 atoms): 2,135 to 7,452 s each on 4 vCPUs (AMD EPYC, Intel Xeon).", "r²SCAN relaxation, 126 runs (159 atoms): 114 to 886 s each on 16 vCPUs (AMD EPYC, Intel Xeon).", "HSE06 single point, 4 runs (159 atoms): 567 to 666 s each on 16 vCPUs (AMD EPYC, Intel Xeon)."]}